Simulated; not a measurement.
{"formula": "KNa2Sb", "space_group": "Fm-3m", "property": "spin–orbit splittings at the band edges", "method": {"name": "r²SCAN with spin–orbit coupling", "program": "dft", "known_error": "In our tests on 11 semiconductors with no atom heavier than tellurium, r²SCAN's split-off energies were typically 5% under the measured ones (in Carrier and Wei, arXiv:cond-mat/0403409), while its gaps are usually too narrow, and its spin splittings have had only one test against measurement (Sakano et al., arXiv:1205.3005)."}, "notes": ["The bands, and so the gap, were made self-consistent with spin–orbit coupling, with no atom moved.", "The crystal has an inversion, which with time reversal keeps every level twofold, so no band's spins are split.", "The remaining notes are on the crystal's structure and ground state.", "The gap in r²SCAN+rVV10 is typically 20 to 30% too narrow, by our tests.", "With spin–orbit coupling a gap in r²SCAN+rVV10 is usually too narrow, so it needn't be nearer the real one than the gap without."], "values": {"r²SCAN_gap_without_the_coupling_eV": 1.52, "r²SCAN_gap_with_the_coupling_eV": 1.35, "valence_top_at": "Γ", "conduction_bottom_at": "Γ", "valence_split_off_energy_eV": 0.54, "valence_spin_splitting_meV": 0, "valence_spin_splitting_coefficient_α_eV_Å": 0, "conduction_spin_splitting_meV": 0, "conduction_spin_splitting_coefficient_α_eV_Å": 0}, "measured": ["Measured: band gap 1.0 eV."], "structure": {"cell": {"a": 7.669}, "sites": [["K", "4a", 0, 0, 0], ["Na", "8c", 0.25, 0.25, 0.25], ["Sb", "4b", 0.5, 0.5, 0.5]], "relaxed_in": "r²SCAN+rVV10", "starting_structure": "a calculated one from the Materials Project"}, "ground_state": {"method": "r²SCAN+rVV10", "program": "dft", "energy_above_hull_meV_per_atom": 0, "magnetic_order": "none"}, "notes_on_the_results": {"notes": ["Without the coupling, the valence edge at Γ is a threefold level. With it, the edge there is fourfold, counting spins, and a twofold level lies 541 meV lower, which is the split-off energy.", "Without the coupling, the conduction edge isn't a threefold level that lies clear of the other bands, so it gets no split-off energy."]}, "run_times": {"this_property": ["r²SCAN single point, 2 runs (4 atoms): 4 s (5×5×5 k-mesh) and 6 s (7×7×7 k-mesh) on 4 vCPUs (AMD EPYC).", "r²SCAN single point with band energies, 2 runs (4 atoms, 5×5×5 k-mesh): 5 s (bands at 2 k-points) and 6 s (bands at 29 k-points) on 4 vCPUs (AMD EPYC).", "r²SCAN+SOC single point with band energies (4 atoms, 5×5×5 k-mesh, with a search for the band edges over many further k-points): 5 s on 16 vCPUs (AMD EPYC).", "Together these used 2.7 vCPU-minutes."]}}